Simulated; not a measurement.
{"formula": "LiRh", "space_group": "P-6m2", "property": "magnetic moments under pressure", "method": {"name": "r²SCAN, from cells of slightly less and more volume with the shape and atoms relaxed, at 0 K", "program": "dft", "known_error": "In our tests of r²SCAN on three strongly magnetic metals, the net moment's fall with pressure was within 12% of the measured one in two of them, but three times too small in YFe₂, and in 29 crystals whose d ln m/d ln V was 1 or more, another meta-GGA found no magnetic order in half, and typically differed by a factor of two in the rest."}, "caution": "The crystal's structure or ground state is in some doubt; see the notes after the results.", "structure": {"cell": {"a": 2.646, "c": 4.328}, "sites": [["Li", "1a", 0, 0, 0], ["Rh", "1d", "1/3", "2/3", 0.5]], "relaxed_in": "r²SCAN", "starting_structure": "a calculated one from the Materials Project"}, "values": {"log_moment_slope_with_log_volume": 1.68, "hydrostatic_bulk_modulus_GPa": 110}, "ground_state": {"method": "r²SCAN", "program": "dft", "energy_above_hull_meV_per_atom": 0, "magnetic_order": "antiferromagnetic", "kind_of_order_is_decided_in_this_method": false}, "notes_on_the_results": {"notes": ["With 2% less and more volume (steps of 0.02 in ln V), and the shape and atoms relaxed, in the same magnetic order, the pressure changes by +2.29 and −2.10 GPa, which is a bulk modulus of 110 GPa. Each 1% of volume changes a by 0.24% and c by 0.53%.", "The integral of the spin density's size, which is 0.21 μB per atom, changes by −3.38% when squeezed and by +3.36% when stretched, so d ln m/d ln V is 1.68.", "The remaining notes are on the crystal's structure and ground state.", "The magnetic order is undecided, since the lowest states are too close to rank with confidence. DFT often gives a metal weak moments that the real one lacks, so this one's may not be real.", "The ground state leaves out spin–orbit coupling, which is strong on Rh, and can change or remove the moments, and with them the order and any gap."]}, "run_times": {"this_property": ["r²SCAN relaxation in a fixed cell, 5 runs (4 atoms, 5,000 k-points, spin-polarised, 1 step): 11 to 15 s each on 16 vCPUs (AMD EPYC), summing to 65 s."]}}